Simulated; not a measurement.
{"formula": "NiV3O8", "space_group": "P1", "property": "band gap and magnetic moments under pressure", "method": {"name": "r²SCAN+U (U = 2.4 eV on Ni and 1 eV on V), from cells of slightly less and more volume with the shape and atoms relaxed, at 0 K", "program": "dft", "known_error": "In our tests of r²SCAN on nine mostly stiff crystals without moments, the gap's dE/d ln V was on average 1.0 eV from the measured one and its dE/dP 7 meV per GPa, though a soft crystal's error per GPa can be many times that, and those tests say nothing of a magnet's slopes."}, "notes": ["The remaining notes are on the crystal's structure and ground state.", "In our tests on oxides, the gap in r²SCAN with a U missed measured ones by 0.5 eV on average, and was about as often too wide as too narrow.", "r²SCAN+U can choose the wrong magnetic order, or give one to a crystal that really has none."], "caution": "The crystal's structure or ground state is in some doubt; see the notes after the results.", "structure": {"cell": {"a": 3.796, "b": 6.261, "c": 6.298, "alpha": 74.3, "beta": 89.87, "gamma": 72.44}, "sites": [["Ni", "1a", 0, 0, 0], ["V", "1a", 0.5795, 0.828, 0.396], ["V", "1a", 0.7534, 0.6079, 0.9815], ["V", "1a", 0.8797, 0.2129, 0.4138], ["O", "1a", 0.0441, 0.9005, 0.3517], ["O", "1a", 0.1702, 0.6491, 0.9855], ["O", "1a", 0.4182, 0.1525, 0.3794], ["O", "1a", 0.5441, 0.9052, 0.0588], ["O", "1a", 0.6432, 0.7034, 0.6805], ["O", "1a", 0.7376, 0.5183, 0.3314], ["O", "1a", 0.8484, 0.3159, 0.0434], ["O", "1a", 0.9219, 0.142, 0.6801]], "relaxed_in": "r²SCAN+U (U = 2.4 eV on Ni and 1 eV on V)", "starting_structure": "a calculated one from the Alexandria database"}, "values": {"gap_slope_with_pressure_meV_per_GPa": -30.4, "gap_slope_with_log_volume_eV": 4.52, "least_direct_gap_slope_with_log_volume_eV": 3.7, "log_moment_slope_with_log_volume": 0.05, "hydrostatic_bulk_modulus_GPa": 148}, "ground_state": {"method": "r²SCAN+U", "program": "dft", "energy_above_hull_meV_per_atom": 51, "band_gap_eV": 0.82, "magnetic_order": "ferromagnetic", "kind_of_order_is_decided_in_this_method": false}, "notes_on_the_results": {"notes": ["With 2% less and more volume (steps of 0.02 in ln V), and the shape and atoms relaxed, in the same magnetic order, the pressure changes by +3.15 and −2.79 GPa, which is a bulk modulus of 148 GPa. Each 1% of volume changes a by 0.36%, b by 0.34% and c by 0.30%, and the angles too.", "The r²SCAN+U gap changes by −92 meV when squeezed and by +89 meV when stretched, so dE/d ln V is 4.52 eV and dE/dP is −30.4 meV per GPa.", "The least direct gap changes by −73 meV when squeezed and by +75 meV when stretched, so its dE/d ln V is 3.70 eV and its dE/dP is −25.0 meV per GPa.", "The integral of the spin density's size, which is 0.28 μB per atom, changes by −0.12% when squeezed and by +0.08% when stretched, so d ln m/d ln V is 0.05. The net moment doesn't change.", "The remaining notes are on the crystal's structure and ground state.", "The crystal's relaxation began in space group Cm with 12 atoms in the primitive cell, and didn't keep that symmetry.", "The magnetic order is undecided, since the lowest states are too close to rank with confidence."]}, "run_times": {"this_property": ["r²SCAN+U relaxation in a fixed cell, 11 runs (24 atoms, 144 k-points, spin-polarised): from 2.4 min (2 steps) to 7.1 min (7 steps) on 16 vCPUs, summing to 50 min.", "r²SCAN+U single point, 3 runs (12 atoms, 300 k-points, spin-polarised): 22 to 37 s each on 16 vCPUs (AMD EPYC), summing to 86 s.", "r²SCAN+U single point with band energies, 3 runs (12 atoms, 300 k-points, spin-polarised): from 27 s (bands at 114 k-points) to 44 s (bands at 70 k-points) on 16 vCPUs (AMD EPYC), summing to 1.7 min.", "Together these used 14 vCPU-hours."]}}